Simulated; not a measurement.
{"formula": "NbRhSi", "space_group": "Pnma", "property": "Bader charges", "method": {"name": "r²SCAN, with Bader's analysis of the density", "program": "our DFT code", "known_error": "In our tests on over 100 crystals, our DFT code's and VASP's mean charges of an element differed by 0.01 e in the median, and by about 0.3 e at most, in perchlorates, where our DFT code's match a calculation with all the electrons."}, "notes": ["A Bader charge is not an oxidation state: in a salt it's usually smaller, and in an alloy it also counts how the atoms share the space.", "Our own script averages the atoms' charges, and gives any maximum of the density on a bond between two like atoms of a non-metal or metalloid to those atoms.", "Electrons between the atoms, as in an electride, count as an atom's unless the density has a maximum there."], "values": {"mean_charges_e": {"Nb": 1.24, "Rh": -1.14, "Si": -0.1}, "mean_basin_volumes_Å3": {"Nb": 13.8, "Rh": 17.2, "Si": 12.9}}, "structure": {"cell": {"a": 6.413, "b": 3.747, "c": 7.306}, "sites": [["Nb", "4c", 0.025, 0.25, 0.1736], ["Rh", "4c", 0.1445, 0.25, 0.563], ["Si", "4c", 0.2693, 0.25, 0.876]], "relaxed_in": "r²SCAN", "starting_structure": "a measured one from the Crystallography Open Database"}, "ground_state": {"method": "r²SCAN", "program": "our DFT code", "energy_above_hull_meV_per_atom": 0, "magnetic_order": "none"}, "run_times": {"this_property": ["Our DFT code, r²SCAN single point with Bader charges (12 atoms, 500 k-points): 26 s on 4 vCPUs (AMD EPYC)."]}}